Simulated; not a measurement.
{"formula": "Y3Sc2Al3O12", "space_group": "Ia-3d", "property": "relaxed structure and ground state", "method": {"name": "PBE", "program": "VASP 6.6.1", "in_general": "The crystal is relaxed with density functional theory in VASP, a plane-wave PAW code, using PBE, a GGA functional, with spin. DFT starts from a learned potential's guess (PET-MAD or PET-OMat) where that lies near the starting structure, and from the starting structure too where the guess goes far. A few collinear magnetic orders are tried wherever a moment survives, and the relaxation keeps the starting symmetry unless such an order lowers it. All this is at 0 K, for perfectly ordered crystals, without zero-point energy, spin–orbit coupling, a Hubbard U or long-range dispersion forces. VASP gives the energies, forces and stresses, and our own optimiser moves the atoms and the cell, with the stress corrected for the finite cutoff."}, "values": {"volume_Å3_per_atom": 11.98, "density_g_per_cm3": 4.36, "formation_energy_eV_per_atom": -3.39, "band_gap_eV": 4.35, "least_direct_gap_eV": 4.35, "magnetic_order": "none"}, "structure": {"cell": {"a": 12.421}, "sites": [["Y", "24c", 0.125, 0, 0.25], ["Sc", "16a", 0, 0, 0], ["Al", "24d", 0.375, 0, 0.25], ["O", "96h", 0.031, 0.0566, 0.6567]], "relaxed_in": "PBE", "starting_structure": "a calculated one from the Materials Project", "before_relaxation": {"space_group": "Ia-3d", "cell": {"a": 12.447}, "sites": [["Y", "24c", 0.125, 0, 0.25], ["Sc", "16a", 0, 0, 0], ["Al", "24d", 0.375, 0, 0.25], ["O", "96h", 0.0313, 0.0565, 0.6568]]}}, "notes_on_the_results": {"notes": ["Relaxed Y₃Sc₂Al₃O₁₂: space group Ia-3d, 80 atoms in the primitive cell, 11.98 Å³ per atom, 4.36 g/cm³", "Neighbours: Y has 8 O (4 at 2.36 and 4 at 2.47 Å). Sc has 6 O at 2.11 Å [ScO₆ octahedron, angles 86 to 94°]. Al has 4 O at 1.79 Å [AlO₄ tetrahedron, angles 98 to 115°]. O has 1 Al at 1.79 Å, 1 Sc at 2.11 Å (Al–O–Sc 126°) and 2 Y at 2.36 and 2.47 Å. The shortest Y–Al distance is 3.11 Å, Y–Sc 3.47 Å, Sc–Al 3.47 Å, Y–Y 3.80 Å and Al–Al 3.80 Å.", "Formation energy: −3.390 eV per atom, from hcp Y (space group P6_3/mmc), hcp Sc (space group P6_3/mmc), fcc Al (space group Fm-3m) and O₂ molecules.", "Magnetism: no moments survive from a start with parallel spins.", "Band gap (PBE): 4.35 eV, direct, at Γ."]}, "run_times": {"this_calculation": ["The learned potential PET-MAD, first guess at the structure, which DFT may not use (80 atoms): 20 s on 4 vCPUs (AMD EPYC).", "VASP, PBE single point, 2 runs (80 atoms): 11 min (3×3×3 k-mesh) and 12 min (2×2×2 k-mesh, spin-polarised, light settings) on 32 vCPUs (AMD EPYC).", "The learned potential PET-OMat, finite-difference Hessian to precondition DFT's relaxation (80 atoms): 17 s on 4 vCPUs (AMD EPYC).", "VASP, PBE relaxation (80 atoms, 2×2×2 k-mesh, 3 steps): 23 min on 32 vCPUs (AMD EPYC).", "VASP, PBE single point with band energies (80 atoms, 3×3×3 k-mesh, bands at 10 k-points): 21 min on 32 vCPUs (AMD EPYC).", "Together these used 36 vCPU-hours."]}}